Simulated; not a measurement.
{"formula": "Ba8AsN4", "space_group": "C2/m", "property": "relaxed structure and formation energy", "method": {"name": "r²SCAN+rVV10", "program": "dft"}, "notes": ["A learned potential took the relaxation's first steps, and DFT finished it. No distortion of lower symmetry was looked for, except any that an order of spins or orbitals brings, so the crystal may be unstable against one.", "The hull is built from a list of measured and predicted phases of these elements, in the same method. Most of those were relaxed by a learned potential and then loosely by DFT, which in a few left the potential's cell as it was.", "The states at the Fermi level are averaged over about 0.1 eV.", "A label such as Ba1 counts that element's sites, in the structure's order.", "The formation energy is relative to bcc Ba, grey As and N₂ molecules.", "Our list of phases has no other structure of this formula, so none was compared."], "caution": "Some of these results are doubtful; see the notes after them.", "values": {"formation_energy_eV_per_atom": -0.765, "energy_above_hull_meV_per_atom": 60, "cohesive_energy_eV_per_atom": 3.85, "band_gap_eV": 0.0, "states_at_fermi_level_per_eV_per_atom": 0.17, "unenhanced_sommerfeld_coefficient_mJ_per_K2_per_mol_of_atoms": 0.39, "density_g_per_cm3": 4.78, "volume_Å3_per_atom": 32.87, "magnetic_order": "ferromagnetic", "kind_of_order_is_decided_in_this_method": false, "net_moment_μB_per_formula_unit": 0.81, "dimensions_of_bonding": 3, "is_polar": false, "nearest_neighbours_Å": {"Ba–N": 2.64, "Ba–As": 3.23}, "neighbours": {"Ba1": "3 N (2 at 2.79 and 1 at 2.81 Å) and 1 As at 3.23 Å [BaN₃As, with angles of 84, 95, 99 and 131°]", "Ba2": "3 N (2 at 2.64 and 1 at 2.68 Å) [BaN₃, with angles of 88 and 94°]", "Ba3": "3 N (1 at 2.74, 1 at 2.75 and 1 at 2.81 Å) and 1 As at 3.32 Å [BaN₃As, with angles of 83 to 136°]", "As": "6 Ba (2 at 3.23 and 4 at 3.32 Å)", "N1": "6 Ba (2 at 2.64, 2 at 2.79 and 2 at 2.81 Å)", "N2": "6 Ba at 2.68 to 2.81 Å"}, "shortest_distances_of_other_pairs_Å": {"Ba–Ba": 3.63}, "lowest_mixture_of_other_formulas": [{"formula": "Ba12N7", "space_group": "P2/m", "share_of_atoms": 0.602, "formation_energy_eV_per_atom": -0.672, "structure_is_from": "our own calculations"}, {"formula": "Ba3AsN", "space_group": "P6_3/mmc", "share_of_atoms": 0.385, "formation_energy_eV_per_atom": -1.068, "structure_is_by_analogy": true}, {"formula": "BaN2", "space_group": "C2/c", "share_of_atoms": 0.014, "formation_energy_eV_per_atom": -0.758, "structure_is_from": "the Materials Project"}], "energy_above_that_mixture_meV_per_atom": 60}, "structure": {"cell": {"a": 13.962, "b": 7.911, "c": 10.089, "beta": 129.91}, "sites": [["Ba", "4i", 0.0034, 0, 0.3232], ["Ba", "4i", 0.4889, 0, 0.3027], ["Ba", "8j", 0.2396, 0.2394, 0.304], ["As", "2a", 0, 0, 0], ["N", "4h", 0, 0.2676, 0.5], ["N", "4i", 0.2641, 0, 0.5212]], "relaxed_in": "r²SCAN+rVV10", "before_relaxation": {"source": "a calculated one from the Alexandria database", "space_group": "C2/m", "cell": {"a": 14.165, "b": 8.13, "c": 10.33, "beta": 130.61}, "sites": [["Ba", "4i", 0.0026, 0, 0.3213], ["Ba", "4i", 0.4894, 0, 0.3064], ["Ba", "8j", 0.2373, 0.2403, 0.3036], ["As", "2a", 0, 0, 0], ["N", "4h", 0, 0.2657, 0.5], ["N", "4i", 0.2625, 0, 0.5183]]}}, "notes_on_the_results": {"notes": ["Through their 1 As and 3 N, Ba1 and Ba3 each share edges with 5 Ba, and corners with 10 Ba (Ba–N/As–Ba 93 to 180°). Through its 3 N, Ba2 shares edges with 3 Ba, and corners with 9 Ba (Ba–N–Ba 93 to 178°).", "The magnetic order is undecided, since no order with opposed spins was tried. DFT often gives a metal weak moments that the real one lacks, so this one's may not be real."], "on_the_method": {"known_error": "On compounds with a large volume per atom in our tests, it missed measured formation enthalpies by 0.06 eV per atom and volumes by 1.7% on average. Its competing phases and elements may have used any of our builds. Put on one zero, their energies agreed within 0.13 meV per atom in nine of ten, but about one magnetic run in fifty ended in another state."}}, "run_times": {"relaxation_and_ground_state": ["The learned potential PET-MAD, first guess at the structure, which DFT may not use (13 atoms): 10 s on 4 vCPUs (AMD EPYC).", "r²SCAN+rVV10 single point (13 atoms, 3×3×3 k-mesh, spin-polarised): 21 s on 4 vCPUs (AMD EPYC).", "r²SCAN+rVV10 single point, 5 runs (13 atoms): from 10 s (108 k-points, light settings) to 28 s (245 k-points, spin-polarised) on 16 vCPUs (AMD EPYC), summing to 79 s.", "r²SCAN+rVV10 relaxation, 2 runs (13 atoms, 96 k-points, 5 steps): 18 s and 27 s (spin-polarised) on 16 vCPUs (AMD EPYC).", "r²SCAN+rVV10 single point with band energies (13 atoms, 245 k-points, bands at 171 k-points, spin-polarised): 49 s on 16 vCPUs (AMD EPYC).", "Together these used 48 vCPU-minutes."]}}